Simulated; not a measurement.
{"formula": "Ca2Pd6BAs", "space_group": "Pmmn", "property": "orbital make-up of the electronic states", "method": {"name": "r²SCAN, with Löwdin's projections of the states", "program": "our DFT code", "known_error": "In our tests on 61 crystals, our DFT code and VASP agreed within 0.05 eV on a centre and 1 point on a share nine times in ten, but another choice of orbitals often changes a share by 10 to 60% of itself, and typically moves a centre by 0.1 eV, or by 0.3 for an early metal's d and 0.7 for a metal's p."}, "notes": ["Our DFT code projects the states on free atoms' orbitals, made orthogonal by Löwdin's method, and our own script averages over energy, so counts and shares are approximate.", "A shell's centre is the mean energy of the middle 80% of its filled states, over all its element's atoms, and its marks are the means around their 10% and 90% points. Its count includes its share of the bonds, so a formally empty shell has one too.", "Energies are from the Fermi level, and states are counted down to −12 eV, or −17 for B 2p, As 4s and As 4p. A shell may have gaps between its marks, so its centre is a mean and needn't be a level. Weight in a distant band can pull a mark far out, and the centre too.", "Densities of states are of both spins, and are converged to about 5%, except beside narrow peaks and in dips. Those at the Fermi level are averaged over about 0.1 eV, so beside a steep edge they take in its tail.", "The rest of the states lies in shells that aren't named, such as most elements' outer s, or in no orbital, as between the atoms. Most metals' empty p shells aren't projected on, so their neighbours' counts and shares take in part of that weight.", "The empty d shell of Ca is projected on for the shares, and not for the counts.", "The d shell of Ca is wide enough to take in part of the neighbours' states, so its weight at the Fermi level can be too high."], "structure": {"origin_choice": 2, "cell": {"a": 5.732, "b": 8.647, "c": 7.095}, "sites": [["Ca", "4e", 0.25, 0.0355, 0.2155], ["Pd", "4e", 0.25, 0.0083, 0.6589], ["Pd", "4f", 0.5023, 0.25, 0.9009], ["Pd", "4f", 0.5133, 0.25, 0.4952], ["B", "2a", 0.25, 0.25, 0.6914], ["As", "2b", 0.25, 0.75, 0.8161]], "relaxed_in": "r²SCAN", "starting_structure": "a calculated one from the Alexandria database"}, "values": {"filled_shells": {"Pd 4d": {"electrons_per_atom": 9.3, "centre_eV": -3.1, "lower_mark_eV": -5.0, "upper_mark_eV": -1.7}, "B 2p": {"electrons_per_atom": 2.5, "centre_eV": -4.43, "lower_mark_eV": -6.3, "upper_mark_eV": -0.6}, "As 4s": {"electrons_per_atom": 1.6, "centre_eV": -11.97, "lower_mark_eV": -12.3, "upper_mark_eV": -6.8}, "As 4p": {"electrons_per_atom": 3.9, "centre_eV": -3.9, "lower_mark_eV": -6.2, "upper_mark_eV": -0.7}}, "states_at_the_fermi_level_per_eV_per_atom": 0.35, "mean_states_per_eV_per_atom_in_ranges_from_the_fermi_level": {"−1.5 to 0 eV": 0.43, "−0.3 to 0 eV": 0.38, "0 to 0.3 eV": 0.34, "0 to 1.5 eV": 0.31}, "shares_at_the_fermi_level_percent": {"Pd 4d": 37, "As 4p": 14, "B 2p": 13, "Ca 3d": 10, "As 4s": 1, "the rest": 26}, "states_at_the_fermi_level_per_eV_per_atom_of_its_element": {"Ca 3d": 0.17, "Pd 4d": 0.21, "B 2p": 0.45, "As 4s": 0.02, "As 4p": 0.49}}, "ground_state": {"method": "r²SCAN", "program": "our DFT code", "energy_above_hull_meV_per_atom": 40, "magnetic_order": "none"}, "notes_on_the_results": {"notes": ["Within 1.5 eV of the Fermi level the density of states, per eV and atom and averaged over about 0.1 eV, is highest (1.06) at the lower end of that range. Within 1.5 eV of the Fermi level it is lowest (0.24) at +1.30 eV."]}, "run_times": {"this_property": ["Our DFT code, r²SCAN single point with density of states, 2 runs (20 atoms, 120 k-points, 960-point k-mesh for the density of states): 2.4 to 2.8 min each on 16 vCPUs (Intel Xeon).", "Of these, the runs added for the analysis of the shells (methods run: r²SCAN) used 45 vCPU-minutes.", "Of these, the runs added for the analysis of the Fermi level (methods run: r²SCAN) used 39 vCPU-minutes.", "A calculation may also rest on runs that weren't added for it."]}}